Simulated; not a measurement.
{"formula": "Sr2RhCu3Sn4", "space_group": "P-4m2", "property": "Bader charges", "method": {"name": "r²SCAN, with Bader's analysis of the density", "program": "our DFT code", "known_error": "In our tests on over 100 crystals, our DFT code's and VASP's mean charges of an element differed by 0.01 e in the median, and by about 0.3 e at most, in perchlorates, where our DFT code's match a calculation with all the electrons."}, "notes": ["Sites are numbered by element in the order of the structure's list, and are given only where an element's atoms differ by 0.05 e or more.", "A Bader charge is not an oxidation state: in a salt it's usually smaller, and in an alloy it also counts how the atoms share the space.", "Our own script averages the atoms' charges, and gives any maximum of the density on a bond between two like atoms of a non-metal or metalloid to those atoms.", "Electrons between the atoms, as in an electride, count as an atom's unless the density has a maximum there.", "The values leave out spin–orbit coupling."], "structure": {"cell": {"a": 4.541, "c": 10.772}, "sites": [["Sr", "2g", 0, 0.5, 0.2435], ["Rh", "1a", 0, 0, 0], ["Cu", "1b", 0.5, 0.5, 0], ["Cu", "2g", 0, 0.5, 0.6346], ["Sn", "1c", 0.5, 0.5, 0.5], ["Sn", "1d", 0, 0, 0.5], ["Sn", "2g", 0, 0.5, 0.8777]], "relaxed_in": "r²SCAN", "starting_structure": "a calculated one from the Alexandria database"}, "values": {"mean_charges_e": {"Sr": 1.4, "Rh": -0.89, "Cu": -0.4, "Sn": -0.18}, "charges_of_unlike_sites_e": {"Cu1": -0.28, "Cu2": -0.46, "Sn1": -0.21, "Sn2": -0.23, "Sn3": -0.13}, "mean_basin_volumes_Å3": {"Sr": 19.4, "Rh": 23.5, "Cu": 18.4, "Sn": 26.2}}, "ground_state": {"method": "r²SCAN", "program": "our DFT code", "energy_above_hull_meV_per_atom": 47, "magnetic_order": "none"}, "run_times": {"this_property": ["Our DFT code, r²SCAN single point with Bader charges (10 atoms, 384 k-points): 48 s on 4 vCPUs (AMD EPYC)."]}}